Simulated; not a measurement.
{"formula": "TlFeI3", "space_group": "Pnma", "property": "orbital make-up of the electronic states", "method": {"name": "r²SCAN+U+rVV10 (U = 2.5 eV on Fe), with Löwdin's projections of the states", "program": "our DFT code", "known_error": "In our tests on eleven compounds of Cr to Ni, VASP's U, which acts on other orbitals than our DFT code's, gave the d states 1 to 9 points more of the valence edge, in one made the lowest empty state another band's, and moved the d states' centre up by up to 0.4 eV and the anion's p down by up to 0.6 in the five where those were compared, while another choice of orbitals often changes a share by 10 to 60% of itself."}, "notes": ["Our DFT code projects the states on free atoms' orbitals, made orthogonal by Löwdin's method, and our own script averages over energy, so counts and shares are approximate.", "A shell's centre is the mean energy of the middle 80% of its filled states, over all its element's atoms, and its marks are the means around their 10% and 90% points. Its count includes its share of the bonds, so a formally empty shell has one too.", "Energies are from the valence-band top, and states are counted down to −12 eV, or −17 for Tl 6s, Tl 6p and I 5p. A shell may have gaps between its marks, so its centre is a mean and needn't be a level. Weight in a distant band can pull a mark far out, and the centre too.", "The U lowers the filled states of the shell that it acts on and raises the empty ones, so these figures depend on its size.", "The shares of the highest filled and the lowest empty state are means over any states that are degenerate with them. Those within 0.3 eV can differ, since a flatter band nearby can outweigh that state.", "The rest of the states lies in shells that aren't named, such as most elements' outer s, or in no orbital, as between the atoms. Most metals' empty p shells aren't projected on, so their neighbours' counts and shares take in part of that weight.", "These states are calculated without spin–orbit coupling, which would split I 5p and Tl 6p.", "The remaining notes are on the crystal's structure and ground state.", "In our tests on five chlorides and bromides, the gap in r²SCAN with a U was up to 1.5 eV too narrow.", "With spin–orbit coupling a gap in r²SCAN+U+rVV10 is usually too narrow, so it needn't be nearer the real one than the gap without.", "r²SCAN+U+rVV10 can choose the wrong magnetic order, or give one to a crystal that really has none."], "caution": "The crystal's structure or ground state is in some doubt; see the notes after the results.", "structure": {"cell": {"a": 9.966, "b": 4.266, "c": 15.858}, "sites": [["Tl", "4c", 0.0512, 0.25, 0.1715], ["Fe", "4c", 0.3392, 0.25, 0.947], ["I", "4c", 0.223, 0.25, 0.7895], ["I", "4c", 0.3286, 0.25, 0.507], ["I", "4c", 0.4767, 0.25, 0.104]], "relaxed_in": "r²SCAN+U+rVV10 (U = 2.5 eV on Fe)", "starting_structure": "a measured one from the Crystallography Open Database"}, "values": {"filled_shells": {"Tl 6s": {"electrons_per_atom": 2.0, "centre_eV": -4.17, "lower_mark_eV": -5.4, "upper_mark_eV": -0.9}, "Tl 6p": {"electrons_per_atom": 1.0, "centre_eV": null, "lower_mark_eV": null, "upper_mark_eV": -1.0}, "Fe 3d": {"electrons_per_atom": 6.3, "centre_eV": -4.08, "lower_mark_eV": -5.4, "upper_mark_eV": -1.0}, "I 5p": {"electrons_per_atom": 5.4, "centre_eV": -1.86, "lower_mark_eV": -4.0, "upper_mark_eV": -0.5}}, "shares_within_0.3_eV_of_the_valence_band_top_percent": {"I 5p": 87, "Tl 6s": 6, "Fe 3d": 5, "Tl 6p": 1, "the rest": 1}, "shares_within_0.3_eV_of_the_conduction_band_bottom_percent": {"Fe 3d": 77, "I 5p": 13, "Tl 6p": 5, "the rest": 5}, "shares_of_the_highest_filled_state_percent": {"I 5p": 80, "Tl 6s": 18, "Fe 3d": 1, "the rest": 1}, "shares_of_the_lowest_empty_state_percent": {"Fe 3d": 71, "I 5p": 12, "Tl 6p": 12, "the rest": 6}}, "ground_state": {"method": "r²SCAN+U+rVV10", "program": "our DFT code", "energy_above_hull_meV_per_atom": 0, "magnetic_order": "antiferromagnetic"}, "notes_on_the_results": {"notes": ["Part of Tl 6p lies far down, among the s bands, which pull its lower mark down to −12.2 eV, and can pull its centre too, which comes out at −4.05 eV, so neither is given as a value.", "The remaining notes are on the crystal's structure and ground state.", "The electrons with a U may settle in several states, and this is the lowest that a search found in this cell.", "The ground state's band edges weren't searched for again with spin–orbit coupling, so its gap with that may be too wide."]}, "run_times": {"this_property": ["Our DFT code, r²SCAN+U+rVV10 single point with density of states (20 atoms, 54 k-points, 312-point k-mesh for the density of states, spin-polarised): 12 min on 16 vCPUs (AMD EPYC)."]}}